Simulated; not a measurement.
{"formula": "HfCoPtZn", "space_group": "F-43m", "property": "altermagnetism and spin splitting", "method": {"name": "r²SCAN", "program": "dft", "known_error": "Its classing of a given order agreed with a second analysis for all 137 antiferromagnets in our tests, so it is as sure as the calculated order and structure."}, "notes": ["The values leave out spin–orbit coupling.", "The remaining notes are on the crystal's structure and ground state.", "r²SCAN puts the magnetic metals Cr, Fe and Co too low in energy beside many of their compounds, so one that has been made can seem unstable, most of all where that element is among its competing phases.", "r²SCAN can give a metal moments that are too large, or that the real one lacks, and can choose the wrong order."], "caution": "The crystal's structure or ground state is in some doubt; see the notes after the results.", "values": {"is_altermagnet": false, "largest_spin_moment_within_a_sphere_μB": 1.58}, "structure": {"cell": {"a": 6.23}, "sites": [["Hf", "4a", 0, 0, 0], ["Co", "4c", 0.25, 0.25, 0.25], ["Pt", "4d", 0.75, 0.75, 0.75], ["Zn", "4b", 0.5, 0.5, 0.5]], "relaxed_in": "r²SCAN", "starting_structure": "a calculated one from the Alexandria database"}, "ground_state": {"method": "r²SCAN", "program": "dft", "energy_above_hull_meV_per_atom": 27, "magnetic_order": "antiferromagnetic"}, "notes_on_the_results": {"notes": ["In the calculated order, spins are opposed in 2/3 of the Co–Co pairs at 4.41 Å and in none at 6.23 Å. The real crystal's pattern can be another.", "It isn't an altermagnet, since a translation takes one spin's atoms to the other's, which makes the two spins' bands the same at every k-point. None of the orders that were searched is one.", "The remaining notes are on the crystal's structure and ground state.", "The crystal's relaxation moved far from the starting structure.", "The crystal's relaxation began in space group I-4m2 with 4 atoms in the primitive cell, and ended within 0.03 Å of the higher symmetry of space group F-43m."]}}